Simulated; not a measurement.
{"formula": "Mg3Au2Ga4", "space_group": "C2/m", "property": "relaxed structure and formation energy", "method": {"name": "r²SCAN", "program": "our DFT code", "known_error": "On alloys and other crystals with few anions or none in our tests, it missed measured formation enthalpies by 0.05 eV per atom and volumes by 1.5% on average. Its competing phases and elements may have used any of our builds. Put on one zero, their energies agreed within 0.13 meV per atom in nine of ten, but about one magnetic run in fifty ended in another state."}, "notes": ["A learned potential took the relaxation's first steps, and DFT finished it. No distortion of lower symmetry was looked for, except any that an order of spins or orbitals brings, so the crystal may be unstable against one.", "The values with spin–orbit coupling rest on a further run, with no atom moved. All the others leave it out. In our tests on six compounds, our DFT code and VASP differed by 0.01 eV per atom on average in the coupling's effect on the formation energy.", "The hull is built from a list of measured and predicted phases of these elements, in the same method. Most of those were relaxed by a learned potential and then loosely by DFT, which in a few left the potential's cell as it was.", "In our tests the cohesive energies of 22 transition metals missed by 0.4 eV per atom on average, and a compound carries its elements' errors in proportion.", "The states at the Fermi level are averaged over about 0.1 eV.", "A label such as Mg1 counts that element's sites, in the structure's order.", "The formation energy is relative to hcp Mg, fcc Au and α-Ga.", "Our list of phases has no other structure of this formula, so none was compared."], "structure": {"cell": {"a": 10.324, "b": 4.218, "c": 8.436, "beta": 115.58}, "sites": [["Mg", "2a", 0, 0, 0], ["Mg", "4i", 0.3111, 0, 0.3703], ["Au", "4i", 0.3975, 0, 0.7352], ["Ga", "4i", 0.0077, 0, 0.3543], ["Ga", "4i", 0.2522, 0, 0.9168]], "relaxed_in": "r²SCAN", "before_relaxation": {"source": "a calculated one from the Alexandria database", "space_group": "C2/m", "cell": {"a": 10.007, "b": 4.507, "c": 8.365, "beta": 116.35}, "sites": [["Mg", "2a", 0, 0, 0], ["Mg", "4i", 0.3157, 0, 0.3578], ["Au", "4i", 0.4064, 0, 0.7328], ["Ga", "4i", 0.015, 0, 0.3568], ["Ga", "4i", 0.268, 0, 0.9338]]}}, "values": {"formation_energy_eV_per_atom": -0.326, "energy_above_hull_meV_per_atom": 22, "cohesive_energy_eV_per_atom": 2.92, "band_gap_eV": 0.0, "states_at_fermi_level_per_eV_per_atom": 0.29, "unenhanced_sommerfeld_coefficient_mJ_per_K2_per_mol_of_atoms": 0.68, "density_g_per_cm3": 7.47, "volume_Å3_per_atom": 18.41, "magnetic_order": "none", "formation_energy_with_spin_orbit_eV_per_atom": -0.338, "band_gap_with_spin_orbit_eV": 0.0, "states_at_fermi_level_with_spin_orbit_per_eV_per_atom": 0.29, "dimensions_of_bonding": 3, "is_polar": false, "nearest_neighbours_Å": {"Ga–Ga": 2.53, "Au–Ga": 2.57, "Mg–Au": 2.81}, "neighbours": {"Mg1": "4 Au at 2.92 Å, 8 Ga (2 at 2.96, 2 at 2.97 and 4 at 3.15 Å) and 2 Mg at 3.38 Å", "Mg2": "4 Au (1 at 2.81, 2 at 2.87 and 1 at 3.49 Å), 7 Ga at 2.97 to 3.10 Å and 1 Mg at 3.38 Å", "Au": "3 Ga at 2.57 Å and 6 Mg (5 at 2.81 to 2.92 and 1 at 3.49 Å)", "Ga1": "2 Ga at 2.53 and 2.67 Å, 2 Au at 2.57 Å and 6 Mg at 2.96 to 3.10 Å", "Ga2": "3 Ga (2 at 2.54 and 1 at 2.67 Å), 1 Au at 2.57 Å and 5 Mg (1 at 2.97, 2 at 3.06 and 2 at 3.15 Å)"}, "lowest_mixture_of_other_formulas": [{"formula": "MgAuGa", "space_group": "P-62m", "share_of_atoms": 0.667, "formation_energy_eV_per_atom": -0.447, "structure_is_from": "the Materials Project"}, {"formula": "MgGa2", "space_group": "P6_3/mmc", "share_of_atoms": 0.333, "formation_energy_eV_per_atom": -0.149, "structure_is_from": "the Materials Project"}], "energy_above_that_mixture_meV_per_atom": 22}, "notes_on_the_results": {"notes": ["No moments survive from a start with parallel spins."]}, "run_times": {"relaxation_and_ground_state": ["The learned potential PET-MAD, first guess at the structure, which DFT may not use (9 atoms): 16 s on 4 vCPUs (AMD EPYC).", "Our DFT code, r²SCAN single point, 2 runs (9 atoms): 13 s (72 k-points, spin-polarised) and 16 s (240 k-points, light settings) on 4 vCPUs (AMD EPYC).", "Our DFT code, r²SCAN single point, 2 runs (9 atoms): 8 s (240 k-points, spin-polarised, light settings) and 13 s (576 k-points) on 16 vCPUs (AMD EPYC).", "Our DFT code, r²SCAN relaxation, 2 runs (9 atoms): 16 s (240 k-points, 7 steps) and 23 s (576 k-points, 6 steps) on 16 vCPUs (AMD EPYC).", "Our DFT code, r²SCAN single point with band energies (9 atoms, 288 k-points, bands at 377 k-points): 13 s on 16 vCPUs (AMD EPYC).", "Our DFT code, r²SCAN single point with density of states (9 atoms, 108 k-points, 864-point k-mesh for the density of states): 13 s on 16 vCPUs (AMD EPYC).", "Our DFT code, r²SCAN+SOC single point with density of states (9 atoms, 108 k-points, 864-point k-mesh for the density of states): 27 s on 16 vCPUs (AMD EPYC).", "Together these used 33 vCPU-minutes."]}}